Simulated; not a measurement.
{"formula": "Ag7PS6", "space_group": "P2_13", "property": "point defect", "of": {"defect": "interstitial Cu"}, "method": {"name": "HSE06 supercell at one k-point, with the atoms held where r²SCAN left them after a search in PBEsol, and corrected for its size", "program": "VASP 6.6.1, with our DFT code for the band gap and the permittivities, and pydefect 0.10.1 for the correction", "known_error": "Twelve levels of V to Ni in five semiconductors, none an oxide or halide, lay 0.2 eV too near the valence band on average and up to 0.75."}, "notes": ["Charges from +3 to −1 were calculated, in a supercell of 56 atoms whose images lie 10.4 Å apart. There, at one mean-value k-point, away from Γ, VASP relaxed twelve defect structures with PBEsol, and then, with r²SCAN, the best at each charge that the defect held. A relaxation stops, often at its first step in the second functional, once it is predicted to gain under 4 meV more in the first or 8 meV in the second, and that gain is counted. One that runs out of steps may have up to 50 meV left. The size correction (after Kumagai and Oba) uses a static permittivity of 15.8.", "Only its likeliest places were calculated, so a lower one may have been missed. Only the nearest neighbours are listed, so longer bonds may be left out.", "A shallow level's depth isn't the hybrid's own, since the model takes its mass and permittivity from the study in r²SCAN.", "The remaining notes are on the crystal's structure and ground state.", "r²SCAN puts Cu's and Ag's filled d levels too high, so such a compound's gap is typically 0.6 to 1.1 eV too narrow, and can close."], "caution": "Some of these results are doubtful; see the notes after them.", "structure": {"cell": {"a": 10.433}, "sites": [["Ag", "4a", 0.0983, 0.0983, 0.0983], ["Ag", "12b", 0.016, 0.3499, 0.3226], ["Ag", "12b", 0.0265, 0.762, 0.7608], ["P", "4a", 0.4982, 0.4982, 0.4982], ["S", "4a", 0.2317, 0.2317, 0.2317], ["S", "4a", 0.6132, 0.6132, 0.6132], ["S", "4a", 0.9655, 0.9655, 0.9655], ["S", "12b", 0.1065, 0.6219, 0.1153]], "relaxed_in": "r²SCAN", "starting_structure": "a calculated one from the Materials Project"}, "values": {"host_band_gap_eV": 1.97, "stable_charges": [1, 0], "transition_levels": [{"charges": "+1/0", "above_valence_band_eV": 1.95, "below_conduction_band_eV": 0.01, "kind": "shallow donor"}]}, "ground_state": {"method": "r²SCAN", "program": "our DFT code", "energy_above_hull_meV_per_atom": 0, "magnetic_order": "none"}, "notes_on_the_results": {"notes": ["VASP then ran HSE06 on three of the defect's structures and on the perfect cell, with the atoms held. Those are the states that were stable in r²SCAN or might become so, with any other spin that lay lowest in PBEsol but that neither of the two could hold, and the hybrid hasn't tested any other charge. The valence-band top is the perfect cell's highest level, moved by r²SCAN's step from its k-point to the true top, and the gap of 2.0 eV is HSE06's by our DFT code.", "As the Fermi level rises through the gap, the defect's charge goes from +1 to 0. (+1/0) is shallow: no deeper state of its electron was found, and a hydrogen-like model with a calculated band mass of 0.24 free-electron masses binds it by roughly 0.013 eV. No negative state was found to be stable in the gap (though the crossing (+1/−1) lies only 0.10 eV inside the conduction band).", "Counting from the valence-band top, the study from r²SCAN's energies, in the same gap, has (+1/−1) at 1.93 eV.", "At a charge of +1, it has 3 S at 2.21 to 2.50 Å and 1 Ag at 2.63 Å, and one Ag atom has moved 1.4 Å away from it.", "At a charge of −1 at least one starting structure didn't settle, or rearranged the whole cell, and is left out. Where Cu has a partly filled d or f shell, its levels are less sure, since its structures and spins come from semilocal functionals, and a hybrid too can misplace such a shell."]}, "run_times": {"this_property": ["Our DFT code, r²SCAN single point (56 atoms, 3×3×3 k-mesh): 22 s on 16 vCPUs (AMD EPYC).", "Our DFT code, HSE06 single point with band energies (56 atoms, 4 k-points, bands at 2 k-points): 5.5 min on 32 vCPUs (AMD EPYC).", "Our DFT code, r²SCAN single point with band energies (56 atoms, 3×3×3 k-mesh, bands at 4 k-points): 27 s on 16 vCPUs (AMD EPYC).", "Our DFT code, r²SCAN DFPT Γ-point phonons, permittivity and Born charges with their ground state (56 atoms, 3×3×3 k-mesh, further k-points of its own for the field's response): 13 min on 16 vCPUs (AMD EPYC).", "Our DFT code, r²SCAN DFPT Γ-point phonons with their ground state (56 atoms, 5×5×5 k-mesh): 32 min on 16 vCPUs (AMD EPYC).", "pydefect, finite-size charge corrections, 13 runs: 2 to 3 s each on 4 vCPUs, summing to 27 s.", "Its runs, timed or not, include those on the perfect crystal, and the semilocal search for the defect's structures."]}}